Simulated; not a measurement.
{"film": "amorphous In–Zn oxide (In:Zn = 1:5)", "defect": "one added H", "method": "Plane-wave PAW DFT in VASP 6.6.1, with the potentials In_d, Ga_d_GW, Zn, O and H, at 450 eV, in a periodic amorphous cell of about 72 metal atoms, made self-consistent at the one k-point (¼, ¼, ¼). Each run begins with a rough one in PBEsol, which in a charged cell gives a BRMIX warning, as it starts from neutral atoms. Every run is a single point at a structure that r²SCAN relaxed in our DFT code, in a cell that a learned potential had quenched. A defect's structure is a minimum from a search about one site. It needn't be the lowest there, nor its charge the stable one. The cell has one defect for about 100 O, and a uniform background cancels any charge. Its O are matched to the perfect film's by the least movement, which also names any vacant site, and a distance from the defect is from the nearest of that site and its H. r²SCAN and LAK are meta-GGAs, and HSE06 is a screened hybrid. A quadrupole coupling, as NMR sees it, is C_Q = eQV_zz/h, where V_zz is the largest principal value in size of the electric field gradient at the nucleus, with the atoms at rest and no spin. η is that tensor's asymmetry, from 0 to 1, and near 1 the sign of C_Q means little. Q is 2.85783 for ²H, −25.58 for ¹⁷O, 772 for ¹¹⁵In, 107 for ⁷¹Ga and 122 for ⁶⁷Zn, in mb (Pyykkö, Mol. Phys. 116, 1328, 2018), the last good to 8%. The cores are frozen, so their polarisation is left out. The atoms described are any H, any hydroxyl's O, the nearest metal to any H on metal and, where electrons are trapped, the nearby metal or pair of metals whose spheres gain most s electrons in r²SCAN. Beside an H, those must also match the metals that hold the electrons in our DFT code. If that leaves no O or no metal, the most changed one is added, which is that within 4 Å whose 1s level the defect moves most, up or down. In, Ga and Zn count as bonded to O within 2.65, 2.35 and 2.5 Å, and to H within 2.45, 2.2 and 2.25, and H to O within 1.3.", "film's_making": "The film is modelled by 6 cubic, periodic and stoichiometric cells of 150 atoms, with no surface and no hydrogen of their own. A learned potential cooled each from a melt, at 30 K/ps from 1,900 to 700 K, at no pressure. Most compositions were cooled more slowly, but those like this one then tend to crystallise. 2 more of this film's cells were dropped for beginning to crystallise. r²SCAN relaxed the cells to zero pressure, though a cube keeps a shear stress of about 1 GPa, and aged them: it put a vacancy (neutral, and +2) or a proton at each O, or a hydride beside each metal atom, relaxed, undid that and relaxed again, and kept any form that was over 0.04 eV lower with no O–O or metal–metal bond. A wider search can still find lower ones. A sputtered or ALD film isn't made so, and its structure may differ.", "known_errors": "Against PySCF's r²SCAN with all electrons in 11 small molecules, the gradients at In, Ga and Zn were on average 10 to 12% too small with the usual potentials, and 2 to 4% with semicore ones, which free the next s and p shells. With either they were about 4% too small at O, and 3% too large at H. In four cells of amorphous InGaZnO₄, semicore potentials raised In's by 10%, Ga's by 9% and Zn's by 4%. No value here is corrected for that. In five defects' cells with the usual potentials, a cutoff of 600 eV or four k-points moved an element's in r²SCAN by under 1% on average. No larger cell was tried, and no second code has repeated a film.", "lab_check": "Against seven measured couplings of Zn, Ga and O in crystalline oxides and hydroxides, r²SCAN's median miss was 20%, which misses our bar of 15%, LAK's 20% and HSE06's 18%. r²SCAN's were 20 to 26% too small at three Ga, 43% at the one Zn, and up to 17% too large at three O. With semicore potentials, which we tried afterwards, its median miss was 18%. We found none at In or H, or in a film.", "series": "Quadrupole couplings: added H atoms in amorphous In–Zn oxide (In:Zn = 1:5)", "cell": {"name": "cell 6, site 99", "atoms_with_no_defect": "In12 Zn60 O78", "side_Å": 12.22, "film's_density_g/cm³": 5.92}, "charge": "−1", "hydrogen_is": "a hydroxyl", "atoms_within_4_Å_of_the_defect_or_described_below,_by_their_numbers_in_this_cell,_xyz_in_Å": "H 150: 0.00 0.00 0.00; O 130: 0.24 -0.94 -0.23; O 131: -0.23 1.60 0.07; Zn 27: -1.18 -1.80 -1.19; Zn 70: -1.52 1.46 -1.32; Zn 69: 1.64 1.91 0.14; Zn 36: 1.05 -2.09 1.08; O 79: -2.24 -0.29 -1.89; O 99: -1.22 -0.86 2.71; Zn 22: -0.07 0.82 2.99; Zn 26: -1.58 2.48 1.13; O 135: 1.56 1.69 2.23; O 124: 3.18 0.88 -0.68; O 125: 2.71 -1.20 1.77; O 78: 0.75 2.07 -2.67; O 138: -3.08 1.70 0.02; Zn 59: 1.61 -2.40 -2.14; O 147: 2.22 -2.81 -0.37; O 115: -2.71 -2.46 -0.14; Zn 25: 3.49 -1.06 -0.38; O 127: -0.28 -2.49 -2.77; Zn 16: -2.57 -2.16 1.75; O 74: 2.00 -0.73 -3.14; In 2: -3.87 -0.34 -0.57; Zn 58: -0.53 -4.33 1.21", "about_this_form": ["In r²SCAN this form's highest filled level lies over the conduction edge or within 0.3 eV of it, so in a larger cell the band may take its electrons.", "Its H is bonded as at charge +1, and metals nearby trap the two further electrons. Except in Ga-rich films with no In, such forms nearly always lie over their site's form at +1 in HSE06, even with the Fermi level at the conduction edge."], "nuclei": [{"nucleus": "²H of atom 150", "is": "a hydroxyl's H", "neighbours_(and_how_many_O_each_metal_has)": "nearest O at 0.994 and 1.62 Å; its O has Zn at 1.92 Å (4 O), Zn at 1.93 Å (3 O)", "C_Q_MHz": {"r²SCAN": 0.202, "LAK": 0.2, "HSE06": 0.202}, "η": {"r²SCAN": 0.09, "LAK": 0.1, "HSE06": 0.09}}, {"nucleus": "¹⁷O of atom 130", "is": "a hydroxyl's O", "neighbours_(and_how_many_O_each_metal_has)": "Zn at 1.92 Å (4 O), Zn at 1.93 Å (3 O); H at 0.994 Å", "from_the_defect_Å": 0.99, "in_the_perfect_film": "Zn at 1.87 Å (3 O), Zn at 1.97 Å (4 O), Zn at 2.04 Å (4 O), Zn at 2.19 Å (5 O)", "moved_from_there_Å": 2.16, "in_the_perfect_film_in_r²SCAN": {"C_Q_MHz": 3.12, "η": 0.49}, "C_Q_MHz": {"r²SCAN": -4.9, "LAK": -5.06, "HSE06": -5.04}, "η": {"r²SCAN": 0.86, "LAK": 0.77, "HSE06": 0.89}}, {"nucleus": "⁶⁷Zn of atom 58", "is": "a metal with a share of the trapped electrons", "neighbours": "O at 2.00, 2.04 and 2.09 Å; nearest metal Zn at 2.60 Å", "from_the_defect_Å": 4.53, "in_the_perfect_film": "O at 1.97, 1.97, 1.99 and 2.00 Å; nearest metal Zn at 3.02 Å", "moved_from_there_Å": 0.27, "s_electrons_gained_in_r²SCAN": 0.07, "in_the_perfect_film_in_r²SCAN": {"C_Q_MHz": 8.3, "η": 0.52}, "C_Q_MHz": {"r²SCAN": -11.6, "LAK": -12.4, "HSE06": -12.6}, "η": {"r²SCAN": 0.47, "LAK": 0.39, "HSE06": 0.37}}], "other_atoms_within_4_Å": {"columns": "the atom (and its neighbours), its distance from the defect in Å, C_Q in MHz in the perfect film in r²SCAN, the same here in r²SCAN, LAK and HSE06, and η here in r²SCAN", "rows": ["O 131 (Zn3) 1.62 -2.72 -3.17 -3.00 -3.27 0.93", "Zn 27 (4 O) 2.46 30.5 14.0 14.2 14.3 0.60", "Zn 70 (4 O) 2.49 -25.0 -25.5 -25.9 -26.7 0.30", "Zn 69 (4 O) 2.52 -23.2 -20.0 -20.3 -20.9 0.80", "Zn 36 (3 O) 2.57 50.7 10.9 11.4 11.7 0.63", "O 79 (InZn3) 2.95 1.02 1.59 1.54 1.65 0.93", "O 99 (InZn3) 3.09 5.01 5.17 4.82 5.34 0.24", "Zn 22 (4 O) 3.10 15.2 15.1 15.3 15.3 0.67", "Zn 26 (4 O) 3.15 -12.3 15.9 16.3 16.2 0.67", "O 135 (InZn3) 3.21 2.28 2.37 2.31 2.46 0.49", "O 124 (InZn3) 3.37 -2.93 -2.66 -2.55 -2.70 0.35", "O 125 (In2Zn2, was In2Zn) 3.45 4.84 3.04 2.86 3.24 0.72", "O 78 (In2Zn) 3.46 3.42 4.24 4.00 4.42 0.80", "O 138 (InZn3) 3.52 3.53 3.07 2.90 3.18 0.39", "Zn 59 (4 O) 3.59 19.5 -16.6 -17.0 -17.4 0.44", "O 147 (Zn5, was Zn4) 3.60 -1.88 2.49 2.49 2.56 0.64", "O 115 (In2Zn2) 3.66 -2.45 2.56 2.50 2.66 0.17", "Zn 25 (5 O, was 4 O) 3.67 16.5 13.0 13.4 -13.4 0.99", "O 127 (Zn4) 3.73 3.69 3.06 2.96 3.14 0.23", "Zn 16 (4 O, was 5 O) 3.79 -19.8 -22.6 -22.8 -23.4 0.36", "O 74 (InZn3) 3.79 -2.71 -2.50 -2.30 -2.66 0.21", "In 2 (6 O) 3.93 156 162 162 169 0.46"]}, "run_times": ["r²SCAN ground state, with core levels and field gradients, in VASP, 2 runs (150 to 151 atoms): 419 to 516 s each on 16 vCPUs (AMD EPYC).", "LAK ground state, with core levels and field gradients, in VASP (151 atoms): 394 s on 16 vCPUs (AMD EPYC).", "HSE06 ground state, with core levels and field gradients, in VASP (151 atoms): 2,990 s on 16 vCPUs (AMD EPYC)."]}